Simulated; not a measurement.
{"formula": "CuAlSe2", "space_group": "P-4m2", "property": "dielectric response", "method": {"name": "r²SCAN perturbation theory for the field, and r²SCAN+rVV10 finite displacements for the vibrations, at 0 K", "program": "dft", "known_error": "In our tests against measurements, in r²SCAN, electronic permittivities over 5, in transition metals' compounds, were typically 16% too high (12 crystals), and static ones under 20 in those compounds were 13% off (10, mostly measured at room temperature)."}, "notes": ["Our six compounds of Cu had electronic permittivities 15 to 38% too high.", "The indices and the reflectance, at normal incidence, hold well below the gap and above the vibrations, and the polarisability is by Clausius and Mossotti's relation. A single permittivity is a mean over directions, and the single index and the reflectance follow from the mean electronic permittivity. The principal indices are listed lowest first, and the birefringence is their spread.", "Tensors have x along a and y in the plane of a and b, and a Born tensor is that of the atom at its site's listed position, with a row for each direction of the field.", "The listed frequencies are harmonic, at Γ and transverse, with each degenerate set given once. Stability away from Γ wasn't calculated.", "The static permittivity is for a cell that keeps its shape, so it leaves out any part from a piezoelectric strain.", "The remaining notes are on the crystal's structure and ground state.", "r²SCAN+rVV10 puts Cu's and Ag's filled d levels too high, so such a compound's gap is typically 0.6 to 1.1 eV too narrow, and can close."], "structure": {"cell": {"a": 3.868, "c": 5.691}, "sites": [["Cu", "1a", 0, 0, 0], ["Al", "1b", 0.5, 0.5, 0], ["Se", "2g", 0, 0.5, 0.2667]], "relaxed_in": "r²SCAN+rVV10", "starting_structure": "a calculated one from the Alexandria database"}, "values": {"static_permittivity": 8.56, "electronic_permittivity": 6.11, "ionic_permittivity": 2.45, "refractive_index": 2.47, "principal_refractive_indices": [2.289, 2.557, 2.557], "birefringence": 0.268, "reflectance_below_the_gap": 0.18, "electronic_polarisability_Å3_per_formula_unit": 12.8, "static_permittivity_tensor": [[10.1, 0, 0], [0, 10.1, 0], [0, 0, 5.54]], "electronic_permittivity_tensor": [[6.54, 0, 0], [0, 6.54, 0], [0, 0, 5.24]], "born_charges_e": [{"site": "Cu", "mean": 0.45, "tensor": [[0.45, 0, 0], [0, 0.45, 0], [0, 0, 0.43]]}, {"site": "Al", "mean": 2.42, "tensor": [[3.03, 0, 0], [0, 3.03, 0], [0, 0, 1.2]]}, {"site": "Se", "mean": -1.43, "tensor": [[-2.03, 0, 0], [0, -1.46, 0], [0, 0, -0.81]]}], "infrared_active_frequencies_cm-1": [50, 150, 168, 295, 377], "permittivity_that_each_adds": [0.0, 0.0, 0.71, 1.65, 0.1], "other_optical_frequencies_cm-1": [205], "highest_polar_longitudinal_frequency_cm-1": 388}, "measured": ["Measured on CuAlSe2 (I-42d): electronic permittivity 6.3 (298 K, from refractive index squared).", "Measured on CuAlSe2 (chalcopyrite, I-42d): electronic permittivity 6.3 (from refractive index squared).", "Measured on CuAlSe2 (chalcopyrite, I-42d): refractive index 2.6.", "Measured on CuAlSe2 (I-42d): static permittivity 8.28 (in the basal plane, polarised infrared reflectivity)."], "ground_state": {"method": "r²SCAN+rVV10", "program": "dft", "energy_above_hull_meV_per_atom": 100, "magnetic_order": "none"}, "notes_on_the_results": {"notes": ["Of the 2.45 that the ions add to the mean permittivity, 1.65 comes from the vibration at 295 cm⁻¹ (kinetic energy 81% Al and 17% Se) and 0.71 from that at 168 cm⁻¹ (58% Se and 40% Cu). The polar vibrations' mean frequency, weighted by what each adds and taken over inverse squares, is 234 cm⁻¹.", "The lowest optical vibration's kinetic energy is 61% Se and 33% Cu, and the highest one's 78% Al and 20% Se.", "The remaining notes are on the crystal's structure and ground state.", "The crystal lies 100 meV per atom above another structure of this formula, a measured one (COD 1542202) in space group I-42d."]}, "run_times": {"this_property": ["r²SCAN+rVV10 finite-difference Γ-point phonons with their ground state (4 atoms, 245 k-points): 12 s on 16 vCPUs (AMD EPYC).", "r²SCAN DFPT permittivity and Born charges with their ground state (4 atoms, 245 k-points, 700-point k-mesh for the density and further k-points of its own for the field's response): 35 s on 4 vCPUs (AMD EPYC).", "Together these used 5.5 vCPU-minutes."]}}